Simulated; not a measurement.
{"formula": "Rb3NbPo4", "space_group": "I-43m", "property": "effective masses", "method": {"name": "r²SCAN+rVV10 without spin–orbit coupling or phonons, as the bare bands' conductivity masses, averaged over each edge's carriers at 300 K", "program": "The DFT code and BoltzTraP2 26.3.1", "known_error": "Without spin–orbit coupling, masses in compounds of Tl, Pb, Bi, Po or At can be far off, and in our tests on two lead chalcogenides were about four times the measured ones or more."}, "notes": ["The distance to the next band is the least at one k-point, among the states within 0.1 eV of the edge.", "Spin–orbit coupling on its heavy atoms can change the masses markedly.", "Spin–orbit coupling splits a degenerate valence top, and in our tests on nine cubic crystals made the holes' density-of-states mass 1.8 times lighter.", "The remaining notes are on the crystal's structure and ground state.", "Nearly all the compounds of Po from which the hull is built are copies of like elements' compounds, so a missing competing phase is likelier than usual.", "The ground state's two gaps alone don't show whether spin–orbit coupling has inverted the bands.", "Without spin–orbit coupling, the gap in r²SCAN+rVV10 of a compound of Pb, Bi or Po can be far wider than the real one, as it is in PbTe and Bi₂Te₃.", "With spin–orbit coupling a gap in r²SCAN+rVV10 is usually too narrow, unless the bands are inverted, so it needn't be nearer the real one than the gap without."], "structure": {"cell": {"a": 8.878}, "sites": [["Rb", "6b", 0, 0.5, 0.5], ["Nb", "2a", 0, 0, 0], ["Po", "8c", 0.1769, 0.1769, 0.1769]], "relaxed_in": "r²SCAN+rVV10", "starting_structure": "a guess, made by putting other elements into another crystal's structure, with its cell estimated from like compounds, by learned potentials and a fit to DFT's volumes"}, "values": {"electron_mass_mₑ": 0.92, "electron_density_of_states_mass_mₑ": 1.4, "effective_density_of_conduction_states_at_300_K_per_cm3": 4.4e+19, "conduction_bottom_at": "H", "distance_to_the_next_conduction_band_eV": 0.0, "hole_mass_mₑ": 0.82, "hole_density_of_states_mass_mₑ": 1.7, "effective_density_of_valence_states_at_300_K_per_cm3": 5.5e+19, "valence_top_at": "H", "distance_to_the_next_valence_band_eV": 0.0}, "ground_state": {"method": "r²SCAN+rVV10", "program": "dft", "energy_above_hull_meV_per_atom": 31, "magnetic_order": "none"}, "notes_on_the_results": {"notes": ["Two bands meet at the conduction bottom, to within 5 meV.", "Three bands meet at the valence top, to within 5 meV."]}, "run_times": {"this_property": ["r²SCAN+rVV10 single point with band energies, 2 runs (8 atoms, 3×3×3 k-mesh): 32 s (bands at 16 k-points) and 53 s (bands at 48 k-points) on 4 vCPUs (Intel Xeon).", "r²SCAN+rVV10 single point with band energies, 3 runs (8 atoms, 3×3×3 k-mesh): from 28 s (bands at 62 k-points) to 78 s (bands at 320 k-points) on 16 vCPUs (Intel Xeon), summing to 2.9 min.", "BoltzTraP2, band interpolation and Boltzmann transport (8 atoms, 5 bands, 106 irreducible k-points): 4 s on 4 vCPUs (AMD EPYC).", "Together these used 52 vCPU-minutes."]}}